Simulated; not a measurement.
{"formula": "AlAs", "space_group": "F-43m", "property": "a dopant's or impurity's charge states, levels and formation energy", "of": {"defect": "Bi on Al's site"}, "series": ["Guests on Al's site in AlAs (F-43m)", "Bi on Al's site in different crystals"], "results": {"r²SCAN": {"method": {"name": "r²SCAN supercell at one k-point, searched from several starting structures in PBEsol, corrected for its size, and set against HSE06's band edges, with the energies of the states that are stable or nearly so from a larger supercell of 128 atoms", "program": "VASP 6.6.1 for the supercells and the alignment of the band edges, and our DFT code for the host's permittivities, gap in HSE06 and competing phases, with our own scripts for the search, the relaxations and the size correction", "known_error": "As it's run here, against 16 measured levels of s and p elements on a site (12 in Si or Ge), this method was 0.09 eV off on average, or 7% of the gap (34% at worst), where guessing mid-gap is 31% off. That passed our mark. It gave no value for 2 more. The tests of the method as it's run here weren't blind: the calculation, and our rules for which values count, were refined after results on those cases had been seen, though nothing was fitted to them. Formation energies were checked only for 8 interstitial 3d metals in Si, and were 0.43 eV (16%) from measured ones on average, and mostly too low.", "formation_energies": "They are VASP's, all raised by 0.01 eV, which is our DFT code's difference from it on single points at a charge of +1, each with its own elements. That is because VASP's PAW files here are lighter."}, "values": {"host_band_gap_in_HSE06_eV": 2.09, "stable_charges": [2, 1, 0], "transition_levels": [{"charges": "+2/+1", "above_valence_band_eV": 0.47, "below_conduction_band_eV": 1.62}, {"charges": "+1/0", "above_valence_band_eV": 1.07, "below_conduction_band_eV": 1.02}], "formation_energy_with_fermi_level_at_valence_band_top_eV": {"+2": 0.02, "+1": 0.49, "0": 1.56, "-1": 3.97, "-2": 6.59}, "formation_energy_with_fermi_level_in_mid_gap_eV": 1.53, "growth_for_these_energies": {"favours_the_defect": "most", "chemical_potentials_from_elements_at_0_K_eV": {"Bi": -0.05, "Al": -1.25}, "in_equilibrium_with": ["solid BiAs (structure by analogy)"]}, "unpaired_electrons": {"+2": 0, "+1": 1, "0": 0}}, "bader_charges": {"method": "Bader's partition of r²SCAN's density in our DFT code, on VASP's structures and spins, in units of e. They are usually much smaller than formal charges.", "by_the_cell's_charge": {"+2": {"guest": 0.62, "atom_that_it_replaces": 2.11, "nearest_neighbours": [{"element": "As", "count": 4, "mean_charge": -1.46, "in_the_perfect_crystal": -2.11}]}, "+1": {"guest": 0.65, "atom_that_it_replaces": 2.11, "nearest_neighbours": [{"element": "As", "count": 4, "mean_charge": -1.62, "in_the_perfect_crystal": -2.11}]}, "0": {"guest": 0.68, "atom_that_it_replaces": 2.11, "nearest_neighbours": [{"element": "As", "count": 4, "mean_charge": -1.78, "in_the_perfect_crystal": -2.11}]}}}, "second_code": {"method": "Our DFT code repeated the stable states in r²SCAN as single points on VASP's structures and spins, with its own PAW files and its own energies of the elements. It then searched each for a lower electronic state, with the spin free and the atoms held. The structures, the band edges, any change in a larger supercell and any hydrogen-like estimate are taken from the first calculation, so those aren't checked.", "levels_above_valence_band": {"(+2/+1)": {"VASP_eV": 0.47, "dft_eV": 0.48, "difference_as_percent_of_the_gap": 0.6}, "(+1/0)": {"VASP_eV": 1.07, "dft_eV": 1.08, "difference_as_percent_of_the_gap": 0.4}}, "formation_energy_from_the_elements_in_mid_gap": {"VASP_eV": 2.72, "dft_eV": 2.73, "difference_as_percent": 0.2}, "search_by_charge": {"+2": "It found no state more than 0.05 eV lower.", "+1": "It found no state more than 0.05 eV lower.", "0": "It found no state more than 0.05 eV lower."}}, "g0w0": {"method": "Our DFT code ran G₀W₀ from r²SCAN, without spin–orbit coupling, on the host's own cell, with a k-mesh of 4×4×4, and on the defect's closed shells, with the supercell's 54 sites and one k-point. A closed shell's quasiparticle gives the level with the atoms held, and our own code corrects that for the cell's size, taking its charge as a point. VASP's energy of the relaxation that follows is added where an electron leaves, and subtracted where one arrives. A level that takes several electrons at once is the mean of its steps. These levels weren't converged in the cell's size or checked against measurements, and a d or f level can depend strongly on the functional from which G₀W₀ starts.", "host's_gap_eV": 2.4, "levels": {"(+2/+1)": {"r²SCAN's_level_as_percent_of_HSE06's_gap": 23, "G₀W₀'s_level_above_its_valence_band_eV": 0.62, "as_percent_of_its_gap": 26, "steps": [{"from_charge": 2, "to_charge": 1, "G₀W₀'s_level_with_the_atoms_held_eV": 0.85, "r²SCAN's_relaxation_energy_eV": 0.18, "change_in_a_larger_supercell_eV": -0.05}]}, "(+1/0)": {"r²SCAN's_level_as_percent_of_HSE06's_gap": 51, "G₀W₀'s_level_above_its_valence_band_eV": 1.22, "as_percent_of_its_gap": 51, "steps": [{"from_charge": 0, "to_charge": 1, "G₀W₀'s_level_with_the_atoms_held_eV": 1.06, "r²SCAN's_relaxation_energy_eV": 0.19, "change_in_a_larger_supercell_eV": -0.03}]}}}}, "HSE06": {"method": {"name": "HSE06 supercell at one k-point, with the atoms relaxed from where r²SCAN left them after a search in PBEsol, and corrected for its size, with r²SCAN's changes of energy in a larger supercell of 128 atoms", "program": "Our DFT code, after the semilocal runs in VASP 6.6.1, with our own scripts for the search, the relaxations and the size correction", "known_error": "As it's run here, against 18 measured levels of s and p elements on a site (13 in Si or Ge), this method was 0.08 eV off on average, or 9% of the gap (36% at worst), and mostly too high, where guessing mid-gap is 32% off. That passed our mark. The tests of the method as it's run here weren't blind: the calculation, and our rules for which values count, were refined after results on those cases had been seen, though nothing was fitted to them."}, "values": {"host_band_gap_eV": 2.09, "stable_charges": [2, 1, 0], "transition_levels": [{"charges": "+2/+1", "above_valence_band_eV": 0.55, "below_conduction_band_eV": 1.54}, {"charges": "+1/0", "above_valence_band_eV": 1.07, "below_conduction_band_eV": 1.02}], "capture_of_a_carrier": {"charge_before": 0, "captures": "hole", "zero_phonon_line_eV": 1.07, "relaxation_energy_eV": 0.2, "mean_phonon_energy_meV": 37, "huang_rhys_factor": null, "classical_barrier_to_nonradiative_capture_eV": 0.97, "emission_peak_if_radiative_eV": 0.87, "emission_width_at_300_K_eV": 0.26}}}, "DD-RSH-CAM": {"method": {"name": "DD-RSH-CAM supercell at one k-point, with the atoms relaxed from where r²SCAN left them after a search in PBEsol, and corrected for its size, with r²SCAN's changes of energy in a larger supercell of 128 atoms", "program": "Our DFT code, after the semilocal runs in VASP 6.6.1, with our own scripts for the search, the relaxations and the size correction", "known_error": "As it's run here, against 16 measured levels of s and p elements on a site (13 in Si or Ge), this method was 0.10 eV off on average, or 10% of the gap (42% at worst), and mostly too high, where guessing mid-gap is 31% off. That passed our mark. It gave no value for 2 more. The tests of the method as it's run here weren't blind: the calculation, and our rules for which values count, were refined after results on those cases had been seen, though nothing was fitted to them."}, "values": {"host_band_gap_eV": 2.23, "stable_charges": [2, 1, 0], "transition_levels": [{"charges": "+2/+1", "above_valence_band_eV": 0.67, "below_conduction_band_eV": 1.57}, {"charges": "+1/0", "above_valence_band_eV": 1.19, "below_conduction_band_eV": 1.05}], "capture_of_a_carrier": {"charge_before": 0, "captures": "hole", "zero_phonon_line_eV": 1.19, "relaxation_energy_eV": 0.2, "mean_phonon_energy_meV": 37, "huang_rhys_factor": null, "classical_barrier_to_nonradiative_capture_eV": 1.24, "emission_peak_if_radiative_eV": 0.99, "emission_width_at_300_K_eV": 0.26}}}}, "formation_energy_from_the_elements_in_mid_gap": {"about": "The guest comes from its element at 0 K, and any atom that it replaces returns to its own, so no compound limits their chemical potentials. The Fermi level is in the middle of HSE06's gap, and each method has its own lowest charge there. The elements have r²SCAN's structures and magnetic orders in each method, but for weak moments and moves worth under 0.05 eV, and any change that r²SCAN found in a larger supercell is added in each. Unless it's noted otherwise, the r²SCAN and rev-vdW-DF2 values are VASP's, shifted by our DFT code's difference from it on single points in r²SCAN. The HSE06 value comes from the same code and supercells as its levels, with no dispersion forces. The rev-vdW-DF2 value comes from single points in VASP on r²SCAN's structures and spins, at each charge within 0.5 eV of the lowest in r²SCAN. HSE06's and rev-vdW-DF2's formation energies haven't been checked against measurements. The charge in mid-gap is +1 in r²SCAN, +1 in HSE06, 0 in rev-vdW-DF2.", "r²SCAN": {"program": "VASP, shifted towards our DFT code", "charge": 1, "energy_eV": 2.73}, "HSE06": {"program": "our DFT code", "charge": 1, "energy_eV": 2.79, "by_charge_with_fermi_level_at_valence_band_top_eV": {"+2": 1.2, "+1": 1.75, "0": 2.82}}, "rev-vdW-DF2": {"program": "VASP, shifted towards our DFT code", "charge": 0, "energy_eV": 2.59}, "agreement": {"on_the_sign": "they agree", "spread_eV": 0.2, "spread_as_percent_of_the_mean_size": 7}}, "explaining_quantities": {"about": "These are for the first supercell, and the charges that came out stable, except those whose energy is only an estimate. Each functional relaxes from the last one's structure, and stops once it's predicted to gain under 8 meV more (16 in r²SCAN, after its first step), so distances may be a few hundredths of an Å off its own minimum, or still the last one's. One k-point can split bonds that should be equal, by as much as 6% for a soft centre in a narrow gap, and so a splitting of that size doesn't show a real distortion. A guest's move off its site may be false too. Orbitals are Kohn–Sham ones at the supercell's one k-point, which misses the band edges, and count from that functional's own valence-band top with no correction for the cell's charge, so they aren't transition levels. The nearest atoms needn't all be bonded.", "host_band_edges_on_r²SCAN's_structure_with_the_mean_potentials_aligned": {"r²SCAN": {"valence_band_top_eV": 0.0, "conduction_band_bottom_eV": 1.81}, "HSE06": {"valence_band_top_eV": -0.24, "conduction_band_bottom_eV": 1.85}}, "host_static_permittivity_in_r²SCAN_principal_values": [10.2, 10.2, 10.2], "r²SCAN": {"moments_and_shares": "within VASP's atomic spheres", "nearest_atoms_of_the_replaced_atom_Å": {"As": [2.46, 2.46, 2.46, 2.46]}, "by_charge": {"+2": {"nearest_atoms_Å": {"As": [2.68, 2.68, 2.71, 2.71]}, "guest_off_its_site_Å": 0.1, "largest_move_of_a_host_atom_Å": 0.32, "the_cell's_moment_μB": 0, "highest_filled_orbital": {"eV": -0.18, "percent_on_the_guest": 1}, "lowest_empty_orbital": {"eV": 0.78, "percent_on_the_guest": 20}}, "+1": {"no_atom_moved_in_this_functional": true, "nearest_atoms_Å": {"As": [2.74, 2.74, 2.75, 2.75]}, "guest_off_its_site_Å": 0.05, "largest_move_of_a_host_atom_Å": 0.33, "the_cell's_moment_μB": 1, "moment_on_the_guest_μB": 0.01, "highest_filled_orbital": {"eV": 0.71, "percent_on_the_guest": 20}, "lowest_empty_orbital": {"eV": 1.11, "percent_on_the_guest": 20}}, "0": {"no_atom_moved_in_this_functional": true, "nearest_atoms_Å": {"As": [2.76, 2.77, 2.78, 2.78]}, "guest_off_its_site_Å": 0.19, "largest_move_of_a_host_atom_Å": 0.39, "the_cell's_moment_μB": 0, "highest_filled_orbital": {"eV": 0.95, "percent_on_the_guest": 20}, "lowest_empty_orbital": {"eV": 2.24, "percent_on_the_guest": 24}}}}, "HSE06": {"moments_and_shares": "Hirshfeld's and Voronoi's, in our DFT code", "nearest_atoms_of_the_replaced_atom_Å": {"As": [2.46, 2.46, 2.46, 2.46]}, "by_charge": {"+2": {"nearest_atoms_Å": {"As": [2.68, 2.68, 2.7, 2.7]}, "guest_off_its_site_Å": 0.11, "largest_move_of_a_host_atom_Å": 0.31, "the_cell's_moment_μB": 0, "highest_filled_orbital": {"eV": -0.23, "percent_on_the_guest": 1}, "lowest_empty_orbital": {"eV": 1.28, "percent_on_the_guest": 12}}, "+1": {"nearest_atoms_Å": {"As": [2.71, 2.72, 2.72, 2.72]}, "guest_off_its_site_Å": 0.03, "largest_move_of_a_host_atom_Å": 0.28, "the_cell's_moment_μB": 1, "moment_on_the_guest_μB": 0.07, "highest_filled_orbital": {"eV": 0.81, "percent_on_the_guest": 12}, "lowest_empty_orbital": {"eV": 1.5, "percent_on_the_guest": 12}}, "0": {"nearest_atoms_Å": {"As": [2.73, 2.74, 2.76, 2.76]}, "guest_off_its_site_Å": 0.18, "largest_move_of_a_host_atom_Å": 0.38, "the_cell's_moment_μB": 0, "highest_filled_orbital": {"eV": 1.01, "percent_on_the_guest": 12}, "lowest_empty_orbital": {"eV": 2.56, "percent_on_the_guest": 9}}}}, "DD-RSH-CAM": {"moments_and_shares": "Hirshfeld's and Voronoi's, in our DFT code", "nearest_atoms_of_the_replaced_atom_Å": {"As": [2.46, 2.46, 2.46, 2.46]}, "by_charge": {"+2": {"nearest_atoms_Å": {"As": [2.68, 2.68, 2.7, 2.7]}, "guest_off_its_site_Å": 0.11, "largest_move_of_a_host_atom_Å": 0.32, "the_cell's_moment_μB": 0, "highest_filled_orbital": {"eV": -0.24, "percent_on_the_guest": 1}, "lowest_empty_orbital": {"eV": 1.49, "percent_on_the_guest": 12}}, "+1": {"nearest_atoms_Å": {"As": [2.72, 2.72, 2.72, 2.72]}, "guest_off_its_site_Å": 0.03, "largest_move_of_a_host_atom_Å": 0.28, "the_cell's_moment_μB": 1, "moment_on_the_guest_μB": 0.08, "highest_filled_orbital": {"eV": 0.84, "percent_on_the_guest": 12}, "lowest_empty_orbital": {"eV": 1.71, "percent_on_the_guest": 12}}, "0": {"nearest_atoms_Å": {"As": [2.74, 2.74, 2.76, 2.76]}, "guest_off_its_site_Å": 0.19, "largest_move_of_a_host_atom_Å": 0.38, "the_cell's_moment_μB": 0, "highest_filled_orbital": {"eV": 1.03, "percent_on_the_guest": 12}, "lowest_empty_orbital": {"eV": 2.7, "percent_on_the_guest": 9}}}}}, "structure": {"host": {"relaxed_in": "r²SCAN", "relaxed_by": "our DFT code", "cell": {"a": 5.679}, "sites": [["Al", "4a", 0, 0, 0], ["As", "4c", 0.25, 0.25, 0.25]], "starting_structure": "a measured one from the Crystallography Open Database"}, "defect_in_r²SCAN": {"supercell_vectors_Å": [[-8.518, 0.0, 8.518], [0.0, 8.518, 8.518], [-8.518, 8.518, 0.0]], "the_16_nearest_atoms_from_the_guest_by_charge_Å": {"+2": [["As", 1.52, -1.62, -1.5], ["As", -1.49, -1.62, 1.53], ["As", 1.61, 1.46, 1.61], ["As", -1.6, 1.48, -1.61], ["Al", -2.9, 2.81, 0.04], ["Al", 0.05, 2.81, -2.91], ["Al", -0.03, 2.8, 2.92], ["Al", 2.91, 2.8, -0.02], ["Al", -2.86, -0.06, 2.88], ["Al", 2.88, -0.06, -2.87], ["Al", -2.9, -0.17, -2.9], ["Al", -2.85, -2.97, -0.05], ["Al", 2.91, -0.18, 2.91], ["Al", -0.05, -2.97, -2.86], ["Al", 2.88, -2.97, 0.07], ["Al", 0.08, -2.97, 2.88]], "+1": [["As", -1.56, -1.6, 1.57], ["As", 1.57, -1.6, -1.57], ["As", 1.6, 1.55, 1.6], ["As", -1.6, 1.56, -1.6], ["Al", -2.89, 2.84, 0.03], ["Al", 0.04, 2.84, -2.89], ["Al", -0.03, 2.84, 2.9], ["Al", 2.9, 2.84, -0.02], ["Al", -2.88, -0.03, 2.89], ["Al", -2.88, -0.1, -2.88], ["Al", 2.89, -0.03, -2.88], ["Al", 2.89, -0.1, 2.89], ["Al", -2.87, -2.92, -0.03], ["Al", -0.03, -2.92, -2.87], ["Al", 2.87, -2.92, 0.04], ["Al", 0.04, -2.92, 2.87]], "0": [["As", 1.49, 1.77, 1.49], ["As", -1.58, 1.62, -1.58], ["As", 1.56, -1.46, -1.78], ["As", -1.78, -1.46, 1.56], ["Al", 2.77, 0.13, 2.77], ["Al", -0.13, -2.75, 2.78], ["Al", 2.78, -2.75, -0.13], ["Al", -0.09, -2.75, -2.99], ["Al", -2.99, -2.75, -0.08], ["Al", -0.14, 3.01, 2.77], ["Al", 2.78, 3.01, -0.13], ["Al", 2.8, 0.15, -3.02], ["Al", -3.02, 0.15, 2.8], ["Al", -2.93, 0.08, -2.93], ["Al", -0.06, 2.96, -2.93], ["Al", -2.94, 2.96, -0.06]]}}}, "notes": {"on all the methods": ["Charges from +2 to −2 were calculated, in a supercell of 54 atoms whose images lie 12.0 Å apart. There, at one mean-value k-point, away from Γ, VASP relaxed 56 defect structures with PBEsol, and then, with r²SCAN, the best at each charge that the defect held. A relaxation stops, often at its first step in the second functional, once it is predicted to gain under 4 meV more in the first or 8 meV in the second (16 after its first step), and that gain is counted. One that runs out of steps may have up to 50 meV left. The size correction (after Kumagai and Oba) uses a static permittivity of 10.3. Of the structures in PBEsol, 32 began from random distortions, at charges of +2, +1, 0 and −1. Where PBEsol left other forms near the best there, the lowest few were relaxed in r²SCAN too. Last, five in PBEsol began from the best structure of a nearby charge. That stage found no clearly lower state that is counted.", "Spin–orbit coupling is left out, and could move a level in the 6p shell of Bi by half an eV or more, though hardly one in its 6s shell.", "Only the nearest neighbours are listed, so longer bonds may be left out.", "Every value leaves out spin–orbit coupling, which in r²SCAN narrows the host's gap by 0.09 eV (5%).", "The host was relaxed with its symmetry kept. On a coarser k-mesh that both codes took, VASP's gap with the supercell's PAW files differs from our DFT code's in HSE06 by +0.011 eV (+0.5%), and in DD-RSH-CAM by +0.055 eV (+2.5%). The conduction-band bottom is set by our DFT code's gap, so depths below it from VASP's cells would change by as much against VASP's own.", "DD-RSH-CAM's share of exact exchange comes from the electronic permittivity in r²SCAN, and wasn't made self-consistent. Fitted to the screening in the random-phase approximation on r²SCAN's bands, its inverse range is 1.19 Å⁻¹.", "The search can still miss a lower structure. In 91 settled defects of a random sample, twelve further random starting structures at each charge that they held lowered the least energy at some Fermi level by over 0.1 eV in 11, in r²SCAN's first supercell. The median of those falls was 0.4 eV (17% of the gap), and the largest 1.9 eV. Counting unstable charges too, 27 of 424 states fell by over 0.1 eV. This record's values include no such further random structures.", "To scale any error here, 0.1 eV is 4.8% of this crystal's gap in HSE06. The tests and other runs of ours that the methods' notes cite mostly used earlier builds of the programs."], "on r²SCAN": ["Aligned by the mean electrostatic potential, HSE06's valence-band top lies 0.24 eV below r²SCAN's, and its conduction-band bottom 0.05 eV above r²SCAN's, whose gap is 1.81 eV with the supercell's settings. Unless it is said below, a deep level stays put while those edges move, so its depth changes by that edge's shift.", "With r²SCAN, VASP also relaxed the states that are stable or nearly so in a larger supercell, of 128 atoms whose images lie 16.1 Å apart, and corrected them likewise. That changed their energies by −0.01 eV at +2, −0.05 eV at +1 and −0.08 eV at 0. The results include those changes, while the structures and the relaxation that follows a capture are the first cell's. Any other charge takes the change of the nearest one that was repeated. Counting from the valence-band top, the first cell alone gave (+2/+1) at 0.52 eV; (+1/0) at 1.10 eV.", "No negative state was found to be stable in the gap (though the crossing (0/−1) lies only 0.32 eV inside the conduction band).", "At a charge of +2, it has 4 As at 2.68 to 2.71 Å, where Al had 4 As at 2.46 Å. At a charge of +1, with one unpaired electron and 83% of the atoms' spin on four As, it has 4 As at 2.74 Å, where Al had 4 As at 2.46 Å. At a charge of 0, it has 4 As at 2.77 Å, where Al had 4 As at 2.46 Å.", "The atoms then move, by 4.6 amu^½ Å in mass-weighted distance, and give 0.19 eV to phonons, so the emission peaks at 0.88 eV. Of that relaxation, 0.04 eV is the correction for the cell's size, mostly for the ions' polarisation beyond it. The motion and its forces are only those within the cell. By the forces that set off that motion, the phonons' mean energy is 32 meV. That makes the band 0.18 eV wide at half its height in the cold, and 0.25 eV at 300 K. The two states' parabolas cross 1.0 eV up, which is the classical barrier to capture without light. Any error in HSE06's gap passes into these energies. Stiff modes rule the phonons' mean energy, and far softer ones the atoms' motion, so that Huang–Rhys factor can't be trusted. In our tests of an earlier version of this method in GaN, emission peaks were 0.15 to 0.9 eV too low, or 4 to 26% of its gap.", "The chemical potentials rest on energies at 0 K in r²SCAN, by our DFT code, of the elements, the host and any competing phases, each relaxed within its symmetry and searched for lower magnetic states in small cells. Those phases were picked from lists of known and predicted crystals by earlier calculations and learned potentials' estimates, so one may have been missed. Unmeasured cells that seem to be only the host with a little of the guest weren't counted.", "The formation energy depends only on the difference between the two chemical potentials, and other pairs may give the same.", "The potentials depend on a compound of which our lists have no measured structure. If it isn't really so stable, the defect would usually cost less."], "on HSE06": ["Our DFT code then relaxed the perfect cell and five of the defect's structures in HSE06, on the same lattice. The perfect cell's atoms hardly moved. The valence-band top is the perfect cell's highest level, moved by HSE06's step from its k-point to the true top, and the gap of 2.1 eV is HSE06's by our DFT code.", "At each structure's end our DFT code searched for a lower electronic state, with the net spin free. The atoms were held in that search, so it can miss a state that is lower only once they have moved. For the states that count it found none more than 0.03 eV lower.", "With r²SCAN, VASP also relaxed the states that are stable or nearly so in a larger supercell, of 128 atoms whose images lie 16.1 Å apart, and corrected them likewise. That changed their energies by −0.01 eV at +2, −0.05 eV at +1 and −0.08 eV at 0. HSE06 wasn't run in that cell, and its energies at those charges are given the same changes. Any other charge takes the change of the nearest one that was repeated.", "No negative state was found to be stable in the gap (though the crossing (0/−1) lies only 0.27 eV inside the conduction band).", "At a charge of +2, it has 4 As at 2.69 Å, where Al had 4 As at 2.46 Å. At a charge of +1, with one unpaired electron and 69% of the atoms' spin on four As and one Bi, it has 4 As at 2.72 Å, where Al had 4 As at 2.46 Å. At a charge of 0, it has 4 As at 2.73 to 2.76 Å, where Al had 4 As at 2.46 Å.", "At a charge of −2 it can rearrange, but the best such structure that was found misses being stable by 0.73 eV where it comes nearest: it has 4 As at 2.76 to 3.15 Å and 2 Al at 3.21 to 3.24 Å, where Al had 4 As at 2.46 Å, and lies 1.0 Å off the site.", "The defect's own relaxation in HSE06 gained 0.00 eV at +2, 0.01 eV at +1, 0.01 eV at 0, 0.01 eV at −1 and 0.02 eV at −2.", "The atoms then move, by 4.1 amu^½ Å in mass-weighted distance, and give 0.20 eV to phonons, so the emission peaks at 0.87 eV. Of that relaxation, 0.04 eV is the correction for the cell's size, mostly for the ions' polarisation beyond it. The motion and its forces are only those within the cell. By the forces that set off that motion, the phonons' mean energy is 37 meV. That makes the band 0.20 eV wide at half its height in the cold, and 0.26 eV at 300 K. The two states' parabolas cross 0.97 eV up, which is the classical barrier to capture without light. Any error in HSE06's gap passes into these energies. Stiff modes rule the phonons' mean energy, and far softer ones the atoms' motion, so that Huang–Rhys factor can't be trusted. This hybrid's light, as it's calculated here, wasn't checked against measurement."], "on DD-RSH-CAM": ["Our DFT code then relaxed the perfect cell and five of the defect's structures in DD-RSH-CAM, on the same lattice. The perfect cell's atoms hardly moved. The valence-band top is the perfect cell's highest level, moved by DD-RSH-CAM's step from its k-point to the true top, and the gap of 2.2 eV is DD-RSH-CAM's by our DFT code. DD-RSH-CAM's share of exact exchange falls from 100% at short range to 12% at long range, which is the inverse of the crystal's electronic permittivity, and is half way between at 0.4 Å.", "At each structure's end our DFT code searched for a lower electronic state, with the net spin free. The atoms were held in that search, so it can miss a state that is lower only once they have moved. For the states that count it found none more than 0.03 eV lower.", "With r²SCAN, VASP also relaxed the states that are stable or nearly so in a larger supercell, of 128 atoms whose images lie 16.1 Å apart, and corrected them likewise. That changed their energies by −0.01 eV at +2, −0.05 eV at +1 and −0.08 eV at 0. DD-RSH-CAM wasn't run in that cell, and its energies at those charges are given the same changes. Any other charge takes the change of the nearest one that was repeated.", "As the Fermi level rises through the gap, the defect's charge goes from +2 to +1, then 0. (+2/+1) lies 0.67 eV above the valence-band top and 1.57 eV below the conduction-band bottom. (+1/0) lies 1.19 eV above the valence-band top and 1.05 eV below the conduction-band bottom. No negative state was found to be stable in the gap (though the crossing (0/−1) lies only 0.19 eV inside the conduction band).", "At a charge of +2, it has 4 As at 2.69 Å, where Al had 4 As at 2.46 Å. At a charge of +1, with one unpaired electron and 69% of the atoms' spin on four As and one Bi, it has 4 As at 2.72 Å, where Al had 4 As at 2.46 Å. At a charge of 0, it has 4 As at 2.75 Å, where Al had 4 As at 2.46 Å.", "At a charge of −2 it can rearrange, but the best such structure that was found misses being stable by 0.58 eV where it comes nearest: it has 4 As at 2.76 to 3.13 Å and 2 Al at 3.22 to 3.25 Å, where Al had 4 As at 2.46 Å, and lies 1.0 Å off the site.", "The defect's own relaxation in DD-RSH-CAM gained 0.00 eV at +2, 0.01 eV at +1, 0.01 eV at 0, 0.01 eV at −1 and 0.02 eV at −2.", "At a charge of 0 the defect can capture a hole from the valence-band top, which frees 1.19 eV. The atoms then move, by 4.3 amu^½ Å in mass-weighted distance, and give 0.20 eV to phonons, so the emission peaks at 0.99 eV. Of that relaxation, 0.04 eV is the correction for the cell's size, mostly for the ions' polarisation beyond it. The motion and its forces are only those within the cell. By the forces that set off that motion, the phonons' mean energy is 37 meV. That makes the band 0.20 eV wide at half its height in the cold, and 0.26 eV at 300 K. The two states' parabolas cross 1.2 eV up, which is the classical barrier to capture without light. Any error in DD-RSH-CAM's gap passes into these energies. Stiff modes rule the phonons' mean energy, and far softer ones the atoms' motion, so that Huang–Rhys factor can't be trusted. This hybrid's light, as it's calculated here, wasn't checked against measurement."]}, "run_times": ["HSE06 single point, with a search for lower states, in our DFT code, 2 runs (54 atoms): 133 to 145 s each on 8 vCPUs (AMD EPYC).", "HSE06 relaxation, with a search for lower states, in our DFT code, 6 runs (54 atoms): 56 to 437 s each on 8 vCPUs (AMD EPYC, Intel Xeon).", "HSE06 band edges of the host in our DFT code (2 atoms): 4 s on 16 vCPUs (AMD EPYC).", "DD-RSH-CAM single point, with a search for lower states, in our DFT code, 2 runs (54 atoms): 137 to 524 s each on 8 vCPUs (AMD EPYC, Intel Xeon).", "DD-RSH-CAM relaxation, with a search for lower states, in our DFT code, 6 runs (54 atoms): 70 to 757 s each on 8 vCPUs (AMD EPYC, Intel Xeon).", "DD-RSH-CAM band edges of the host in our DFT code (2 atoms): 8 s on 16 vCPUs (AMD EPYC).", "HSE06 single point of a reference in our DFT code, 2 runs (1 to 2 atoms): 11 to 16 s each on 8 vCPUs (AMD EPYC).", "r²SCAN single point, with a search for lower states, in our DFT code, 4 runs (54 atoms): 31 to 127 s each on 8 vCPUs (AMD EPYC, Intel Xeon).", "r²SCAN single point of a reference in our DFT code, 2 runs (1 to 2 atoms): 2 to 3 s each on 8 vCPUs (AMD EPYC).", "G₀W₀ of the host in our DFT code (2 atoms): 13 s on 16 vCPUs (Intel Xeon).", "G₀W₀ of a doped supercell in our DFT code, 2 runs (54 atoms): 133 to 372 s each on 16 vCPUs (Intel Xeon)."]}